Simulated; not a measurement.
{"material": "amorphous Al₇₇La₂₃ oxynitride with 17% N", "family": "amorphous high-κ oxides", "design": {"base": "Al", "second": "La", "second_percent": 23, "third": null, "third_percent": 0, "fourth": null, "fourth_percent": 0, "nitrogen": 17}, "nominal_atomic_percent": {"Al": 32.32, "La": 9.65, "N": 9.86, "O": 48.16}, "method": "One cell of this glass, which learned potentials quenched from the melt and DFT then relaxed. One cell's values scatter about the glass's. Springs kept the hot anions from pairing. So fast a quench leaves more disorder than a real glass has, and the composition may really crystallise or unmix. VASP then calculated the cells in r²SCAN+rVV10 at one k-point, without spin. A cell counts as relaxed if no force is over 0.15 eV/Å. A learned potential proposes how the ions follow a strain or a field, and directions in which it slides are pinned. That can leave one cell's modulus a fifth too high. The moduli are Voigt's averages, an upper bound. Neighbours are counted within 1.32 times the cation's usual distance to its three nearest anions, and their means are over the cations. The mean bond length averages each kind of bond's median. The formation energy is from the elements' crystals and molecules, whose runs had their own cutoff and k-meshes, with no correction. The electrons' responses are plain r²SCAN's. The spectrum is of independent electrons on a finer mesh, with the empty bands raised by HSE06's shift. Tauc's line is fitted where α is 30,000 to 200,000 per cm, and no gap is given where it ends well below the cells' lowest transitions. The index is at 633 nm, from ε∞ in a finite field, with that spectrum's dispersion.", "check_against_measurements": {"summary": "Against measurements on dense films and bulk glasses of oxides and oxynitrides, this method's mean error, and its root-mean-square error in a change, were: density 1% low and 5% (45 cases); Young's modulus 18% low and 21% (29 cases); index 1% high and 3% (34 cases); dielectric constant κ 3% low and 37% (76 cases); Tauc gap 13% low and 23% (31 cases, and 1 with no value). Over amorphous materials of all sorts, they were 1% high and 2% for 50 bond lengths, and 1% high and 13% for 53 coordination numbers. No formation energy or thermal conductivity was compared.", "properties": {"density": {"bar": "met", "least_change_taken_as_resolved": "12%"}, "Young's modulus": {"bar": "missed, with an error in a change of 21% (23% among films), against a bar of 11% and 64% for predicting no change", "least_change_taken_as_resolved": "26%"}, "refractive index": {"bar": "missed, with an error in a change of 4.1% among films, against a bar of 3.5% and 19% for predicting no change", "least_change_taken_as_resolved": "7%"}, "dielectric constant κ": {"bar": "missed, with an error in a change of 37% (45% among films), against a bar of 15% and 90% for predicting no change", "least_change_taken_as_resolved": "57%"}, "Tauc gap": {"bar": "missed, with an error in a change of 23%, against a bar of 9% and 39% for predicting no change", "least_change_taken_as_resolved": "26%"}, "mean bond length": {"bar": "missed, with an error in a change of 2.7% among films, against a bar of 2% and 22% for predicting no change", "least_change_taken_as_resolved": "4%"}, "mean coordination number": {"bar": "missed, with an error in a change of 13% (15% among films), against a bar of 10% and 69% for predicting no change", "least_change_taken_as_resolved": "17%"}}}, "atoms_in_the_cell": {"Al": 32, "La": 10, "N": 10, "O": 48}, "density_g_per_cm3": 4.036, "youngs_modulus_gpa": 106.657, "mean_coordination": 4.714, "mean_bond_length_angstrom": 2.049, "formation_energy_ev_per_atom": -2.993, "bulk_modulus_gpa": 96.678, "shear_modulus_gpa": 40.519, "failures": [], "structure_from_the_learned_potential": {"cubic_cell_side_angstrom": 10.911, "positions_angstrom": {"Al": [[4.017, 8.593, 3.271], [9.273, 1.008, 3.418], [9.697, 10.697, 0.733], [8.681, 6.168, 4.311], [6.369, 1.868, 4.464], [1.159, 0.29, 2.276], [10.05, 3.552, 8.931], [10.898, 6.61, 10.114], [2.476, 4.422, 5.817], [6.226, 4.81, 8.582], [3.732, 0.611, 4.382], [7.736, 6.845, 10.352], [4.201, 9.173, 6.362], [6.248, 10.554, 2.652], [1.873, 7.232, 4.767], [6.804, 7.814, 7.662], [1.698, 2.055, 7.858], [1.903, 8.428, 8.654], [10.064, 2.806, 1.244], [7.781, 3.561, 0.195], [5.164, 4.663, 0.084], [7.877, 3.935, 6.271], [5.9, 6.362, 1.906], [1.757, 7.983, 1.613], [7.231, 4.139, 2.934], [6.658, 0.641, 10.583], [0.979, 1.986, 4.798], [10.389, 8.941, 3.451], [8.072, 8.271, 2.289], [9.856, 1.751, 6.374], [10.616, 3.88, 3.692], [1.703, 10.897, 10.212]], "La": [[4.911, 1.705, 7.715], [4.659, 8.838, 10.416], [9.25, 9.76, 8.77], [5.431, 6.334, 5.3], [2.451, 4.641, 9.257], [4.194, 1.751, 1.372], [10.42, 6.664, 6.928], [7.634, 9.994, 5.456], [1.276, 10.085, 5.903], [2.661, 4.818, 2.586]], "N": [[7.415, 0.817, 3.4], [8.528, 3.565, 1.9], [0.723, 1.398, 6.51], [1.999, 0.841, 3.812], [10.347, 1.053, 1.863], [5.906, 8.616, 6.31], [9.995, 2.32, 4.53], [3.251, 8.391, 4.964], [2.856, 3.387, 7.261], [7.137, 5.055, 10.191]], "O": [[7.304, 7.222, 1.138], [8.26, 0.016, 10.664], [5.713, 10.754, 0.98], [3.397, 8.645, 1.6], [3.548, 3.819, 0.586], [2.273, 9.216, 10.175], [8.988, 0.356, 6.982], [4.714, 1.994, 3.767], [0.987, 6.769, 0.607], [0.44, 3.737, 2.061], [3.736, 4.928, 4.7], [3.705, 0.027, 6.067], [6.593, 3.588, 7.39], [6.418, 2.364, 0.038], [9.306, 3.256, 7.251], [8.514, 8.17, 7.172], [4.73, 4.238, 9.3], [4.886, 7.055, 3.123], [3.429, 8.705, 7.884], [7.089, 3.493, 4.638], [9.355, 9.294, 1.765], [10.328, 5.257, 9.074], [8.192, 5.65, 5.942], [0.446, 8.934, 7.776], [9.017, 7.77, 3.708], [4.604, 10.333, 3.378], [2.217, 0.642, 0.876], [0.344, 8.147, 4.908], [10.877, 10.599, 10.324], [4.822, 6.399, 0.415], [5.79, 4.488, 1.87], [10.196, 5.408, 4.291], [1.411, 3.69, 4.532], [6.836, 8.109, 9.422], [7.202, 5.863, 3.412], [1.348, 6.795, 8.904], [0.762, 2.945, 9.058], [9.387, 7.489, 10.085], [0.9, 9.378, 2.386], [2.493, 0.856, 8.891], [6.278, 1.056, 5.984], [6.784, 9.004, 3.123], [1.892, 6.861, 3.045], [5.645, 0.118, 9.267], [9.352, 2.935, 10.433], [1.657, 6.005, 6.054], [6.016, 6.246, 7.651], [9.941, 10.435, 4.285]]}}, "structure_relaxed_by_dft": {"cubic_cell_side_angstrom": 10.915, "positions_angstrom": {"Al": [[4.021, 8.602, 3.279], [9.283, 1.011, 3.424], [9.696, 10.704, 0.733], [8.689, 6.174, 4.309], [6.378, 1.871, 4.478], [1.159, 0.289, 2.274], [10.053, 3.54, 8.932], [10.911, 6.599, 10.128], [2.476, 4.415, 5.802], [6.237, 4.801, 8.583], [3.732, 0.611, 4.392], [7.737, 6.847, 10.355], [4.198, 9.181, 6.367], [6.252, 10.556, 2.667], [1.873, 7.228, 4.775], [6.808, 7.808, 7.661], [1.707, 2.041, 7.849], [1.908, 8.428, 8.664], [10.066, 2.81, 1.242], [7.783, 3.565, 0.193], [5.161, 4.673, 0.081], [7.879, 3.94, 6.275], [5.898, 6.371, 1.905], [1.763, 8.002, 1.609], [7.226, 4.147, 2.933], [6.649, 0.648, 10.602], [0.985, 1.986, 4.791], [10.39, 8.943, 3.451], [8.074, 8.272, 2.288], [9.865, 1.752, 6.373], [10.625, 3.887, 3.694], [1.702, 10.906, 10.218]], "La": [[4.915, 1.693, 7.719], [4.659, 8.857, 10.426], [9.245, 9.767, 8.774], [5.432, 6.335, 5.287], [2.435, 4.623, 9.245], [4.189, 1.761, 1.408], [10.419, 6.667, 6.942], [7.64, 9.995, 5.465], [1.261, 10.088, 5.908], [2.64, 4.843, 2.559]], "N": [[7.422, 0.82, 3.408], [8.536, 3.582, 1.898], [0.727, 1.395, 6.5], [2.006, 0.842, 3.805], [10.355, 1.058, 1.867], [5.913, 8.635, 6.318], [10.005, 2.326, 4.535], [3.247, 8.402, 4.97], [2.861, 3.37, 7.246], [7.14, 5.057, 10.191]], "O": [[7.304, 7.227, 1.133], [8.254, 0.019, 10.672], [5.711, 10.772, 0.998], [3.402, 8.669, 1.609], [3.547, 3.819, 0.581], [2.267, 9.22, 10.188], [9.007, 0.351, 6.992], [4.723, 1.993, 3.791], [0.992, 6.768, 0.622], [0.444, 3.738, 2.056], [3.732, 4.941, 4.689], [3.705, 0.03, 6.078], [6.602, 3.57, 7.398], [6.412, 2.373, 0.027], [9.309, 3.258, 7.255], [8.515, 8.173, 7.171], [4.73, 4.254, 9.297], [4.878, 7.062, 3.118], [3.429, 8.701, 7.887], [7.099, 3.498, 4.644], [9.354, 9.304, 1.768], [10.364, 5.241, 9.075], [8.203, 5.652, 5.944], [0.447, 8.937, 7.789], [9.018, 7.779, 3.713], [4.616, 10.338, 3.405], [2.223, 0.648, 0.873], [0.342, 8.146, 4.913], [10.878, 10.608, 10.326], [4.821, 6.41, 0.41], [5.791, 4.499, 1.863], [10.209, 5.417, 4.294], [1.417, 3.687, 4.52], [6.836, 8.105, 9.42], [7.203, 5.873, 3.413], [1.362, 6.795, 8.922], [0.757, 2.916, 9.047], [9.394, 7.47, 10.068], [0.896, 9.386, 2.388], [2.498, 0.847, 8.892], [6.29, 1.05, 5.994], [6.784, 9.001, 3.127], [1.896, 6.885, 3.048], [5.631, 0.122, 9.288], [9.355, 2.933, 10.434], [1.653, 5.997, 6.059], [6.047, 6.231, 7.636], [9.949, 10.442, 4.284]]}}, "run_times": ["melt and quench on the learned potential PET-MAD-S 1.6 (with VASP's single points, to correct its pressure), 6 runs (98 to 100 atoms): 5,404 to 6,011 s each on 4 vCPUs (Intel Xeon).", "r²SCAN+rVV10 relaxation in VASP, 6 runs (98 to 100 atoms): 391 to 1,079 s each on 16 vCPUs (AMD EPYC, Intel Xeon).", "r²SCAN response to a field in VASP, 4 runs (100 atoms): 1,031 to 2,675 s each on 16 vCPUs (AMD EPYC, Intel Xeon).", "r²SCAN+rVV10 force constants in VASP, 4 runs (100 atoms): 653 to 1,198 s each on 16 vCPUs (AMD EPYC).", "r²SCAN+rVV10 elastic constants in VASP, 6 runs (98 to 100 atoms): 725 to 2,167 s each on 16 vCPUs (AMD EPYC, Intel Xeon).", "HSE06 levels in VASP, 4 runs (100 atoms): 161 to 271 s each on 16 vCPUs (AMD EPYC, Intel Xeon).", "r²SCAN optical spectrum in VASP, 4 runs (100 atoms): 593 to 936 s each on 16 vCPUs (AMD EPYC, Intel Xeon)."]}